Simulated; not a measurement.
{"formula": "Co3Sn2", "space_group": "R-3m", "property": "plasma frequency and Fermi velocity", "method": {"name": "r²SCAN", "program": "The DFT code and BoltzTraP2 26.3.1", "known_error": "In our tests on 28 metals, its plasma frequencies missed the measured ones by 13% in the median and were mostly too high, most of all in the magnets Fe and FeSn, at 1.7 and 2.6 times the measured."}, "notes": ["BoltzTraP2 interpolated the bands from 423 irreducible k-points. The sums over the Fermi surface are at 300 K, without spin–orbit coupling. The plasma frequency is Drude's, unscreened. All electrons are taken to have one mean free path λ, which isn't calculated. Correlations that make electrons heavier are left out.", "These are the figures of the magnetic order that is given, and can change much with that order.", "The remaining notes are on the crystal's structure and ground state.", "r²SCAN puts the magnetic metals Cr, Fe and Co too low in energy beside many of their compounds, so one that has been made can seem unstable, most of all where that element is among its competing phases. r²SCAN puts grey tin, the reference for Sn, about 0.1 eV per atom too far below white tin, the metal (against the real difference in Mehl et al., arXiv:2010.07168). So a metal's formation energy can be about 0.1 eV too high for each Sn atom, as our fit to measured intermetallics also finds, with a wide scatter. That changes its energy above the hull only where elemental Sn is a competing phase.", "r²SCAN can give a metal moments that are too large, or that the real one lacks, and can choose the wrong order."], "caution": "The crystal's structure or ground state is in some doubt; see the notes after the results.", "values": {"plasma_frequency_eV": 3.91, "rms_fermi_velocity_1e5_m_per_s": 4.54, "resistivity_times_mean_free_path_1e-16_ohm_m2": 18.4, "lowest_plasma_frequency_eV": 3.65, "highest_plasma_frequency_eV": 4.04, "resistivity_times_mean_free_path_along_best_axis_1e-16_ohm_m2": 18.4, "resistivity_times_mean_free_path_along_worst_axis_1e-16_ohm_m2": 18.4, "spin_polarisation_of_current_percent": 76}, "structure": {"cell": {"a": 5.304, "c": 19.404}, "sites": [["Co", "18h", 0.1627, 0.8373, 0.4462], ["Sn", "6c", 0, 0, 0.1055], ["Sn", "6c", 0, 0, 0.3331]], "relaxed_in": "r²SCAN", "starting_structure": "a guess, made by putting other elements into another crystal's structure, and relaxing or resizing it with learned potentials"}, "ground_state": {"method": "r²SCAN", "program": "dft", "energy_above_hull_meV_per_atom": 111, "magnetic_order": "ferromagnetic", "kind_of_order_is_decided_in_this_method": false}, "notes_on_the_results": {"notes": ["The plasma frequency is 4.04 eV in the ab plane and 3.65 along c, with a root mean square of 3.91.", "The mean plasma frequency is 3.67 eV for the majority spin and 1.35 eV for the minority spin, which add in squares. In these sums the two spins have 0.17 and 0.28 states per eV and atom, with root-mean-square velocities of 6.85 and 1.99 × 10⁵ m/s. With one relaxation time, the current's spin polarisation is 76%, in favour of the majority spin.", "The remaining notes are on the crystal's structure and ground state.", "Another structure of this formula, one from the Materials Project in space group Pnma, lies 14 meV per atom below the crystal.", "The magnetic order is undecided, since the lowest states are too close to rank with confidence."]}, "run_times": {"this_property": ["r²SCAN single point with band energies, 5 runs (10 atoms, 784 k-points, spin-polarised): from 22 s (bands at 72 k-points) to 78 s (bands at 423 k-points) on 16 vCPUs (AMD EPYC), summing to 3.6 min.", "BoltzTraP2, band interpolation and Boltzmann transport, 3 runs (10 atoms): from 15 s (10 bands, 72 irreducible k-points) to 20 s (11 bands, 165 irreducible k-points) on 4 vCPUs (Intel Xeon), summing to 54 s.", "Together these used 61 vCPU-minutes."]}}